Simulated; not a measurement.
{"material": "amorphous B₀.₉Hf₀.₁O₁.₅₅ on GaN", "family": "amorphous insulators on GaN and silicon carbide", "design": {"channel": "GaN", "host": "B", "guest": "Hf", "share": 0.1, "nitrogen": 0}, "what": "one cell of amorphous B₀.₉Hf₀.₁O₁.₅₅", "formula": "Hf5B44O76", "method": "Quenched from the melt with the learned potential PET-MAD, which also gave the vibrations, and relaxed with its cell in r²SCAN (our DFT code). The gap with vibrations is from one snapshot, so its difference from the gap at rest is noisy. A gap is at Γ. It passes over one filled level for every 20 anions, and up to as many empty ones that are spread over fewer than ten atoms. The optical permittivity is from r²SCAN in VASP.", "check_against_measurements": {"summary": "Barriers for holes were compared with 18 photoemission values from three groups, mostly of simple oxides on GaN. A change of insulator within one group's values was 0.63 eV off, against 1.03 eV for predicting no change, but among the metal oxides alone it was hardly better than predicting no change. Barriers for electrons failed the same check (1.6 eV off, no better than no change), and oxynitrides, the interface's own dipole and the other properties are unchecked.", "properties": {"barrier for holes": {"bar": "missed, with an error in a change of 0.63 eV, where 0.5 was allowed and predicting no change gives 1.03", "least_change_taken_as_resolved": "0.65 eV"}}, "failed": {"barrier for electrons": "an error in a change of 1.63 eV, against a bar of 0.50 and 1.60 for predicting no change"}}, "caveats": ["The hybrid's gaps of these glasses can miss those of real films by about 2 eV either way. Silica's is 9.9 eV against a measured 8.9 (Afanas'ev and Stesmans, 2000), and MgO's barriers on GaN are 2.3 eV for holes and 0.1 for electrons, against a measured 1.2 and 2.8 (Supardan and colleagues, 2019)."], "caution": "Some of these results are doubtful; see the notes after them.", "quench_ps": 14.1, "partly_crystallised": false, "density_g_cm3": 2.463, "optical_permittivity_zz": 2.126, "gap_ev": {"r2scan": 6.235, "hse06": 7.356, "dielectric_dependent_pbe0": 10.305, "dielectric_dependent_pbe0_with_vibrations": 9.667}, "cations": {"B": {"anions_around": 3.0, "median_bond_angstrom": 1.365}, "Hf": {"anions_around": 6.0, "median_bond_angstrom": 2.004}}, "largest_force_left_ev_angstrom": 0.11, "structure_from_learned_potential": {"lattice_angstrom": [[12.118, 0.0, 0.0], [0.0, 12.118, 0.0], [0.0, 0.0, 12.118]], "sites_fractional": [["B", 0.9416, 0.7616, 0.8547], ["O", 0.8032, 0.7667, 0.6429], ["O", 0.9977, 0.0185, 0.0014], ["O", 0.7105, 0.7222, 0.3182], ["B", 0.7552, 0.094, 0.6741], ["B", 0.682, 0.5502, 0.6906], ["O", 0.7097, 0.9921, 0.6569], ["B", 0.6343, 0.9456, 0.5897], ["B", 0.0516, 0.3751, 0.9318], ["B", 0.8798, 0.4968, 0.617], ["B", 0.1579, 0.8751, 0.2732], ["O", 0.2642, 0.4227, 0.4376], ["O", 0.6229, 0.8334, 0.5882], ["O", 0.2227, 0.3832, 0.7863], ["O", 0.7313, 0.1527, 0.7653], ["B", 0.5695, 0.8035, 0.9257], ["B", 0.6113, 0.7076, 0.2675], ["O", 0.4104, 0.6074, 0.5972], ["B", 0.8054, 0.6857, 0.9849], ["B", 0.1651, 0.7739, 0.5824], ["O", 0.3955, 0.75, 0.7746], ["B", 0.6941, 0.7554, 0.6284], ["O", 0.5572, 0.2132, 0.8232], ["O", 0.1307, 0.7998, 0.199], ["O", 0.7176, 0.2233, 0.9401], ["O", 0.0385, 0.5921, 0.1284], ["O", 0.9414, 0.082, 0.2894], ["Hf", 0.9801, 0.7346, 0.1708], ["O", 0.5677, 0.6907, 0.8999], ["O", 0.3193, 0.2939, 0.2992], ["O", 0.5046, 0.877, 0.8745], ["O", 0.3684, 0.6442, 0.0212], ["O", 0.189, 0.5654, 0.0043], ["B", 0.0937, 0.53, 0.055], ["O", 0.4967, 0.2855, 0.9957], ["O", 0.0571, 0.4256, 0.0319], ["O", 0.9509, 0.5739, 0.6569], ["O", 0.2262, 0.7558, 0.9604], ["O", 0.0833, 0.6977, 0.5986], ["B", 0.9833, 0.9874, 0.2531], ["B", 0.4088, 0.8501, 0.8165], ["O", 0.3897, 0.3053, 0.8322], ["O", 0.2492, 0.0485, 0.4214], ["B", 0.4645, 0.0206, 0.4873], ["B", 0.8094, 0.6671, 0.3316], ["B", 0.6799, 0.3378, 0.2102], ["Hf", 0.0634, 0.1368, 0.3887], ["B", 0.9157, 0.9907, 0.0688], ["B", 0.1361, 0.8027, 0.9131], ["B", 0.0395, 0.9397, 0.5595], ["O", 0.4114, 0.1211, 0.5041], ["O", 0.3815, 0.4689, 0.1112], ["O", 0.8128, 0.5578, 0.3578], ["O", 0.25, 0.2324, 0.4732], ["O", 0.7291, 0.3007, 0.1154], ["O", 0.8483, 0.7346, 0.0743], ["B", 0.3053, 0.9518, 0.392], ["O", 0.1379, 0.8829, 0.5702], ["O", 0.8454, 0.7081, 0.8808], ["B", 0.2357, 0.9707, 0.8311], ["B", 0.6114, 0.6142, 0.9782], ["O", 0.9533, 0.8181, 0.7588], ["O", 0.1472, 0.9002, 0.8581], ["O", 0.6292, 0.4969, 0.3969], ["O", 0.3376, 0.9365, 0.8041], ["B", 0.2579, 0.6538, 0.9986], ["B", 0.2801, 0.3187, 0.4042], ["O", 0.6073, 0.5037, 0.7572], ["B", 0.8978, 0.8254, 0.6598], ["B", 0.9641, 0.3192, 0.5384], ["O", 0.0319, 0.7563, 0.926], ["O", 0.915, 0.42, 0.542], ["O", 0.6523, 0.1223, 0.0981], ["O", 0.5295, 0.6371, 0.3009], ["Hf", 0.4726, 0.6079, 0.7465], ["O", 0.5704, 0.3231, 0.2288], ["B", 0.4271, 0.5534, 0.0549], ["O", 0.7716, 0.4999, 0.6471], ["B", 0.5333, 0.5418, 0.3615], ["B", 0.3346, 0.5094, 0.4173], ["O", 0.906, 0.7206, 0.3124], ["Hf", 0.0576, 0.1123, 0.881], ["Hf", 0.4346, 0.3193, 0.1392], ["O", 0.983, 0.2624, 0.6362], ["O", 0.9429, 0.926, 0.1648], ["B", 0.6364, 0.848, 0.117], ["O", 0.1597, 0.1826, 0.2615], ["B", 0.696, 0.2173, 0.0491], ["B", 0.712, 0.0285, 0.1062], ["O", 0.2739, 0.7494, 0.5752], ["B", 0.482, 0.2705, 0.8853], ["O", 0.0479, 0.2642, 0.9261], ["B", 0.2563, 0.2205, 0.2271], ["O", 0.1418, 0.5349, 0.6919], ["O", 0.5868, 0.7642, 0.1729], ["O", 0.6439, 0.6571, 0.6571], ["O", 0.7203, 0.6104, 0.9977], ["B", 0.7293, 0.4828, 0.3459], ["O", 0.2962, 0.6124, 0.4407], ["O", 0.08, 0.9546, 0.3064], ["B", 0.6655, 0.1945, 0.8447], ["O", 0.9682, 0.1045, 0.7502], ["O", 0.8109, 0.0239, 0.0511], ["O", 0.9986, 0.274, 0.4422], ["O", 0.0434, 0.0441, 0.5217], ["B", 0.3276, 0.6562, 0.5404], ["O", 0.2088, 0.0787, 0.8326], ["O", 0.6414, 0.8411, 0.0037], ["O", 0.5669, 0.0117, 0.5282], ["B", 0.3312, 0.3986, 0.8126], ["O", 0.3762, 0.5014, 0.818], ["O", 0.54, 0.5474, 0.0326], ["B", 0.0602, 0.5993, 0.6479], ["O", 0.6724, 0.9411, 0.1669], ["O", 0.2598, 0.8779, 0.323], ["O", 0.4378, 0.4852, 0.3818], ["O", 0.9387, 0.8912, 0.5796], ["B", 0.9323, 0.1657, 0.663], ["O", 0.0467, 0.4418, 0.838], ["B", 0.1362, 0.4537, 0.7714], ["B", 0.3063, 0.1339, 0.4702], ["O", 0.3122, 0.2061, 0.1326], ["O", 0.8377, 0.1325, 0.6079], ["O", 0.4115, 0.9392, 0.4287], ["O", 0.7488, 0.3962, 0.2782]]}, "structure_after_r2scan": {"lattice_angstrom": [[11.504, 0.221, 0.235], [0.221, 12.582, 0.299], [0.235, 0.299, 12.049]], "sites_fractional": [["B", 0.9411, 0.7705, 0.8772], ["O", 0.826, 0.7531, 0.6605], ["O", 0.9394, 0.051, 0.0107], ["O", 0.7222, 0.7077, 0.3626], ["B", 0.7414, 0.0591, 0.7034], ["B", 0.7023, 0.5494, 0.6888], ["O", 0.7081, 0.9619, 0.6732], ["B", 0.6467, 0.9284, 0.5891], ["B", 0.0444, 0.386, 0.9264], ["B", 0.8879, 0.4813, 0.586], ["B", 0.1704, 0.8674, 0.2692], ["O", 0.2672, 0.404, 0.4346], ["O", 0.6548, 0.8237, 0.5649], ["O", 0.2419, 0.4188, 0.7927], ["O", 0.7098, 0.0874, 0.8077], ["B", 0.5218, 0.7822, 0.9768], ["B", 0.6143, 0.7217, 0.3208], ["O", 0.4324, 0.6153, 0.5958], ["B", 0.8005, 0.6825, 0.0053], ["B", 0.1656, 0.7747, 0.5701], ["O", 0.4427, 0.7932, 0.7537], ["B", 0.7217, 0.7452, 0.6155], ["O", 0.5921, 0.2431, 0.8041], ["O", 0.1464, 0.7962, 0.1965], ["O", 0.7418, 0.2166, 0.9358], ["O", 0.0509, 0.5945, 0.1234], ["O", 0.9367, 0.0698, 0.2742], ["Hf", 0.9905, 0.7339, 0.165], ["O", 0.5591, 0.6923, 0.9184], ["O", 0.3156, 0.2956, 0.2798], ["O", 0.4587, 0.864, 0.9319], ["O", 0.3545, 0.6451, 0.0295], ["O", 0.1769, 0.5785, 0.966], ["B", 0.0937, 0.5358, 0.0395], ["O", 0.5076, 0.318, 0.967], ["O", 0.0549, 0.4366, 0.023], ["O", 0.9639, 0.5589, 0.5983], ["O", 0.2298, 0.7606, 0.9354], ["O", 0.0737, 0.709, 0.5863], ["B", 0.9856, 0.9778, 0.2426], ["B", 0.4083, 0.8647, 0.8287], ["O", 0.4378, 0.3674, 0.7882], ["O", 0.2535, 0.0417, 0.4019], ["B", 0.471, 0.0091, 0.4867], ["B", 0.8254, 0.6574, 0.332], ["B", 0.7027, 0.3306, 0.1943], ["Hf", 0.0615, 0.1247, 0.3682], ["B", 0.8803, 0.9854, 0.0798], ["B", 0.1324, 0.8229, 0.9276], ["B", 0.0413, 0.9421, 0.5558], ["O", 0.4163, 0.1096, 0.4871], ["O", 0.3563, 0.465, 0.1037], ["O", 0.8331, 0.5511, 0.314], ["O", 0.2451, 0.2181, 0.4509], ["O", 0.7617, 0.2708, 0.1165], ["O", 0.8356, 0.7259, 0.0962], ["B", 0.3132, 0.9429, 0.3891], ["O", 0.1449, 0.8824, 0.5547], ["O", 0.845, 0.7136, 0.9002], ["B", 0.2309, 0.9903, 0.8547], ["B", 0.6057, 0.6102, 0.9918], ["O", 0.9668, 0.8173, 0.7756], ["O", 0.1372, 0.9274, 0.8963], ["O", 0.6455, 0.4884, 0.3744], ["O", 0.3281, 0.9458, 0.8073], ["B", 0.2512, 0.6581, 0.9786], ["B", 0.278, 0.3094, 0.3884], ["O", 0.6285, 0.5298, 0.7748], ["B", 0.9115, 0.8225, 0.6751], ["B", 0.9482, 0.3033, 0.5128], ["O", 0.0231, 0.7818, 0.959], ["O", 0.9119, 0.4077, 0.5084], ["O", 0.6401, 0.1271, 0.0862], ["O", 0.5301, 0.6472, 0.3325], ["Hf", 0.4955, 0.6409, 0.7412], ["O", 0.5844, 0.331, 0.2045], ["B", 0.4108, 0.5499, 0.0586], ["O", 0.7848, 0.4826, 0.646], ["B", 0.5416, 0.5413, 0.3665], ["B", 0.3345, 0.4924, 0.4287], ["O", 0.9239, 0.7139, 0.315], ["Hf", 0.0375, 0.131, 0.8976], ["Hf", 0.4447, 0.3272, 0.1169], ["O", 0.9546, 0.2523, 0.616], ["O", 0.9463, 0.9191, 0.158], ["B", 0.5707, 0.8524, 0.1622], ["O", 0.1643, 0.1766, 0.2392], ["B", 0.7154, 0.205, 0.0462], ["B", 0.6574, 0.0201, 0.1006], ["O", 0.2783, 0.741, 0.5665], ["B", 0.5137, 0.3126, 0.8544], ["O", 0.0331, 0.2793, 0.9286], ["B", 0.2645, 0.2202, 0.2087], ["O", 0.1431, 0.5582, 0.692], ["O", 0.5889, 0.8182, 0.2677], ["O", 0.6687, 0.6488, 0.6315], ["O", 0.7191, 0.6045, 0.0123], ["B", 0.7485, 0.4776, 0.3145], ["O", 0.2854, 0.583, 0.4697], ["O", 0.0861, 0.9466, 0.2974], ["B", 0.6799, 0.1835, 0.8498], ["O", 0.9643, 0.1195, 0.7591], ["O", 0.7646, 0.9698, 0.085], ["O", 0.9843, 0.2541, 0.4195], ["O", 0.0388, 0.0422, 0.5121], ["B", 0.3338, 0.6456, 0.5445], ["O", 0.2041, 0.0948, 0.8604], ["O", 0.5585, 0.7789, 0.0832], ["O", 0.5741, 0.9997, 0.5351], ["B", 0.3546, 0.4465, 0.801], ["O", 0.3824, 0.5486, 0.8194], ["O", 0.5312, 0.5415, 0.0449], ["B", 0.0613, 0.6053, 0.6251], ["O", 0.5662, 0.9596, 0.1345], ["O", 0.274, 0.8699, 0.3224], ["O", 0.4452, 0.4817, 0.3869], ["O", 0.9399, 0.8988, 0.5975], ["B", 0.9115, 0.1635, 0.6674], ["O", 0.0416, 0.4468, 0.8265], ["B", 0.1415, 0.4757, 0.771], ["B", 0.3081, 0.1235, 0.4491], ["O", 0.332, 0.2098, 0.1158], ["O", 0.8104, 0.1214, 0.6344], ["O", 0.4183, 0.9283, 0.4375], ["O", 0.7718, 0.3921, 0.2522]]}, "notes_on_the_results": {"known_limit": "Against 12 measured cases on GaN and SiC, ten of this method's conduction edges were within about 0.8 eV, as often high as low. MgO's was about 3 eV too low, and that of an oxide of Al and Ti 1.5 eV too high. So a change in the barrier for electrons between insulators was no better than predicting none. "}, "run_times": ["r²SCAN and HSE06 on the channel's crystal in our DFT code (4 atoms): 11 s on 16 vCPUs (Intel Xeon).", "melt, quench and vibrations of the glass with PET-MAD, 6 runs (125 atoms): 3,006 to 3,530 s each on 4 vCPUs (AMD EPYC, Intel Xeon).", "r²SCAN relaxation of the glass in our DFT code, 6 runs (125 atoms): 363 to 659 s each on 16 vCPUs (AMD EPYC).", "levels of the glass in our DFT code, once with HSE06 and twice with dielectric-dependent PBE0, 6 runs (125 atoms): 236 to 703 s each on 16 vCPUs (AMD EPYC, Intel Xeon).", "melt and quench of the insulator on the channel with PET-MAD, 10 runs (307 atoms): 1,235 to 3,859 s each on 16 vCPUs (AMD EPYC).", "r²SCAN relaxation of the stack in our DFT code, 10 runs (397 atoms): 432 to 1,212 s each on 16 vCPUs (AMD EPYC, Intel Xeon)."]}